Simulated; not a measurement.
{"formula": "GdMnO3", "space_group": "Pnma", "property": "relaxed structure and ground state", "method": {"name": "revPBE+D3", "program": "dft", "in_general": "The crystal is relaxed with density functional theory in a plane-wave PAW code, using revPBE+D3, with spin. That is revPBE, a GGA functional, with the D3(BJ) correction for dispersion forces. DFT starts from a learned potential's guess (PET-MAD or PET-OMat) where that lies near the starting structure, and from the starting structure too where the guess goes far. A few collinear magnetic orders are tried wherever a moment survives, and the relaxation keeps the starting symmetry unless such an order lowers it. All this is at 0 K, for perfectly ordered crystals, without zero-point energy, spin–orbit coupling or a Hubbard U.", "caveats": ["The ground state's runs didn't search the filling of the open d or f shell, so a state of lower energy, perhaps with a gap, may have been missed."]}, "values": {"volume_Å3_per_atom": 11.44, "density_g_per_cm3": 7.56, "formation_energy_eV_per_atom": -2.611, "band_gap_eV": 0.0, "magnetic_order": "ferrimagnetic", "net_spin_moment_μB_per_formula_unit": 3.0, "largest_atomic_spin_moment_μB": 6.77}, "structure": {"cell": {"a": 5.65, "b": 7.611, "c": 5.319}, "sites": [["Gd", "4c", 0.0693, 0.25, 0.4829], ["Mn", "4a", 0, 0, 0], ["O", "4c", 0.4709, 0.25, 0.6005], ["O", "8d", 0.1939, 0.5514, 0.6999]], "relaxed_in": "revPBE+D3", "starting_structure": "a measured one from the Crystallography Open Database", "before_relaxation": {"space_group": "Pnma", "cell": {"a": 5.866, "b": 7.431, "c": 5.318}, "sites": [["Gd", "4c", 0.0807, 0.25, 0.4834], ["Mn", "4a", 0, 0, 0], ["O", "4c", 0.471, 0.25, 0.603], ["O", "8d", 0.1754, 0.5508, 0.7057]]}}, "measured": ["Measured at an unlisted temperature: a = 5.866 Å, b = 7.431 Å and c = 5.318 Å (Mori et al., Materials Letters 54, 238, 2002; COD 1531806). The relaxed volume is 1.3% smaller. In the measured cell, the relaxed fractional coordinates put every atom within 0.12 Å of its measured place."], "notes_on_the_results": {"notes": ["Relaxed GdMnO₃: space group Pnma, 20 atoms in the primitive cell, 11.44 Å³ per atom, 7.56 g/cm³", "Neighbours: Gd has 8 O at 2.28 to 2.66 Å [1 more O at 3.15 Å]. Mn has 6 O (4 at 1.98 and 2 at 2.07 Å) [MnO₆ octahedron]. O1 has 2 Mn at 1.98 Å (147° apart) and 2 Gd at 2.28 and 2.35 Å. O2 has 2 Mn at 1.98 and 2.07 Å (147° apart) and 3 Gd (1 at 2.33, 1 at 2.52 and 1 at 2.66 Å). The shortest Gd–Mn distance is 3.09 Å, Gd–Gd 3.76 Å and Mn–Mn 3.81 Å.", "Formation energy: −2.611 eV per atom, from hcp Gd (space group P6_3/mmc, antiferromagnetic in revPBE+D3, unlike the real metal), antiferromagnetic γ-Mn (space group I4/mmm, not its usual form) and O₂ molecules.", "Magnetism: ferrimagnetic, with a net moment of 3.00 μB per formula unit (μ₀M = 0.611 T). Spins are opposed in all of the Gd–Mn pairs at 3.09 Å and in all at 3.22 Å. The pairs of Mn spins that O bridges at over 140° are Mn–O–Mn at 3.81 Å (147°) and 3.88 Å (147°). The moments within atomic spheres, whose radii are about 0.4 of each atom's shortest bond and so grow with it, are Gd 6.77, Mn −3.25, O1 −0.05, O2 −0.06 μB.", "This is the lowest state found from 42 collinear starts. On the structure relaxed from parallel spins, rougher runs with fewer k-points give the states these energies in meV per Gd or Mn atom, by the share of pairs that are opposed: this order (none of Mn–Mn at 3.82 Å, none at 3.88 Å, none of Gd–Gd at 3.76 Å, none at 3.90 Å and all of Gd–Mn at 3.10 Å), −27; none of Mn–Mn at 3.82 Å, none at 3.88 Å, half of Gd–Gd at 3.76 Å, half at 3.90 Å and 3/4 of Gd–Mn at 3.10 Å, −21; none of Mn–Mn at 3.82 Å, none at 3.88 Å, all of Gd–Gd at 3.76 Å, all at 3.90 Å and half of Gd–Mn at 3.10 Å, −15.2; parallel, 0; all of Mn–Mn at 3.82 Å, all at 3.88 Å, all of Gd–Gd at 3.76 Å, all at 3.90 Å and half of Gd–Mn at 3.10 Å, +67. With each relaxed and with the full k-points, this state lies 28 meV per Gd or Mn atom below parallel spins. The list leaves out further states, from −14.6 up.", "Band gap (revPBE+D3): none, as the valence and conduction bands overlap, by at least 0.18 eV. The density of states at the Fermi level, averaged over about 0.1 eV, is 0.12 per eV per atom. Its spin polarisation is 100%, in favour of the minority spin. It is a half-metal: the majority spin has a gap of 2.88 eV, with the Fermi level 2.58 eV above the gap's lower edge."]}, "run_times": {"this_calculation": ["revPBE+D3 single point, 27 runs (20 atoms, spin-polarised): from 18 s (72 k-points, light settings) to 69 s (90 k-points, light settings) on 4 vCPUs (Intel Xeon), summing to 20 min.", "revPBE+D3 single point, 20 runs (spin-polarised): from 8 s to 58 s (both of those: 20 atoms, 90 k-points, light settings) on 16 vCPUs, summing to 6.3 min.", "revPBE+D3 relaxation, 4 runs (20 atoms, spin-polarised): from 26 s (160 k-points, 9 steps) to 2.4 min (180 k-points, 8 steps) on 16 vCPUs, summing to 4.5 min.", "revPBE+D3 single point with band energies, 4 runs (20 atoms, 392 k-points, spin-polarised): from 19 s (bands at 4 k-points) to 1.9 min (bands at 180 k-points) on 16 vCPUs, summing to 3.0 min.", "s-dftd3, D3 dispersion energies at several volumes (20 atoms): 1 s on 4 vCPUs (AMD EPYC).", "Together these used 5.0 vCPU-hours."]}}